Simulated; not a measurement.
{"formula": "CsNa2Cd2F7", "space_group": "I4/mmm", "property": "orbital make-up of the electronic states", "method": {"name": "r²SCAN, with Löwdin's projections of the states", "program": "our DFT code", "known_error": "In our tests on 61 crystals, our DFT code and VASP agreed within 0.05 eV on a centre and 1 point on a share nine times in ten, but another choice of orbitals often changes a share by 10 to 60% of itself, and typically moves a centre by 0.1 eV, or by 0.3 for an early metal's d and 0.7 for a metal's p."}, "notes": ["Our DFT code projects the states on free atoms' orbitals, made orthogonal by Löwdin's method, and our own script averages over energy, so counts and shares are approximate.", "A shell's centre is the mean energy of the middle 80% of its filled states, over all its element's atoms, and its marks are the means around their 10% and 90% points. Its count includes its share of the bonds, so a formally empty shell has one too.", "What a shell has below the lowest energy that is counted, as in the 2s bands of N, O and F, is left out, so its count can be short.", "In our tests against measurement (in arXiv:1505.05245 and arXiv:2007.11150), r²SCAN put the d states of Zn and Cd 1.6 to 3.2 eV too high.", "Energies are from the valence-band top, and states are counted down to −12 eV, or −17 for Cs 5p and Cd 4d. A shell may have gaps between its marks, so its centre is a mean and needn't be a level. Weight in a distant band can pull a mark far out, and the centre too.", "The shares of the highest filled and the lowest empty state are means over any states that are degenerate with them. Those within 0.3 eV can differ, since a flatter band nearby can outweigh that state.", "The empty d shell of Cs isn't projected on, so the other atoms' shares take in part of that weight.", "These states are calculated without spin–orbit coupling, which would split Cs 5p.", "The remaining notes are on the crystal's structure and ground state.", "The gap of a halide in r²SCAN is typically 25 to 35% too narrow, by our tests."], "caution": "Some of these results are doubtful; see the notes after them.", "structure": {"cell": {"a": 4.492, "c": 18.754}, "sites": [["Cs", "2a", 0, 0, 0], ["Na", "4d", 0, 0.5, 0.25], ["Cd", "4e", 0, 0, 0.3826], ["F", "2b", 0, 0, 0.5], ["F", "4e", 0, 0, 0.2646], ["F", "8g", 0, 0.5, 0.1227]], "relaxed_in": "r²SCAN", "starting_structure": "a calculated one from the Alexandria database"}, "values": {"filled_shells": {"Cs 5p": {"electrons_per_atom": 6.0, "centre_eV": -5.3, "lower_mark_eV": -5.8, "upper_mark_eV": -4.2}, "Cd 4d": {"electrons_per_atom": 9.9, "centre_eV": -5.22, "lower_mark_eV": -5.9, "upper_mark_eV": -2.9}, "F 2p": {"electrons_per_atom": 5.8, "centre_eV": -1.81, "lower_mark_eV": -3.8, "upper_mark_eV": -1.0}}, "shares_within_0.3_eV_of_the_valence_band_top_percent": {"F 2p": 76, "Cd 4d": 23, "the rest": 1}, "shares_within_0.3_eV_of_the_conduction_band_bottom_percent": {"F 2p": 4, "the rest": 96}, "shares_of_the_highest_filled_state_percent": {"F 2p": 76, "Cd 4d": 23, "the rest": 1}, "shares_of_the_lowest_empty_state_percent": {"F 2p": 2, "the rest": 98}}, "ground_state": {"method": "r²SCAN", "program": "our DFT code", "energy_above_hull_meV_per_atom": 21, "magnetic_order": "none"}, "notes_on_the_results": {"notes": ["Cs 5p nowhere holds most of the states, so it has no band of its own.", "The rest of the states lies in shells that aren't named, such as most elements' outer s, or in no orbital, as between the atoms. At the conduction-band bottom it is so large that the named shells are a poor description. Most metals' empty p shells aren't projected on, so their neighbours' counts and shares take in part of that weight."]}, "run_times": {"this_property": ["Our DFT code, r²SCAN single point with density of states (12 atoms, 6×6×6 k-mesh, 13×13×13 k-mesh for the density of states): 18 s on 16 vCPUs (Intel Xeon)."]}}